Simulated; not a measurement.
{"formula": "AgVO3·H2O", "space_group": "Pnma", "property": "spin–orbit splittings at the band edges", "method": {"name": "r²SCAN with spin–orbit coupling", "program": "dft", "known_error": "In our tests on 11 semiconductors with no atom heavier than tellurium, r²SCAN's split-off energies were typically 5% under the measured ones (in Carrier and Wei, arXiv:cond-mat/0403409), while its gaps are usually too narrow, and its spin splittings have had only one test against measurement (Sakano et al., arXiv:1205.3005)."}, "notes": ["The bands, and so the gap, were made self-consistent with spin–orbit coupling, with no atom moved.", "The crystal has an inversion, which with time reversal keeps every level twofold, so no band's spins are split.", "Coordinates of k are in the reciprocal axes of the conventional cell.", "The remaining notes are on the crystal's structure and ground state.", "r²SCAN+rVV10 puts Cu's and Ag's filled d levels too high, so such a compound's gap is typically 0.8 to 1.5 eV too narrow, and can close."], "caution": "The crystal's structure or ground state is in some doubt; see the notes after the results.", "values": {"r²SCAN_gap_without_the_coupling_eV": 2.09, "r²SCAN_gap_with_the_coupling_eV": 2.06, "valence_top_at": "Γ", "conduction_bottom_at": "near k = (0.5, 0.39, 0.11)", "valence_spin_splitting_meV": 0, "valence_spin_splitting_coefficient_α_eV_Å": 0, "conduction_spin_splitting_meV": 0, "conduction_spin_splitting_coefficient_α_eV_Å": 0}, "structure": {"cell": {"a": 6.565, "b": 3.69, "c": 15.382}, "sites": [["Ag", "4c", 0.0861, 0.25, 0.0941], ["V", "4c", 0.3804, 0.25, 0.9387], ["O", "4c", 0.0842, 0.25, 0.4685], ["O", "4c", 0.1243, 0.25, 0.9453], ["O", "4c", 0.1995, 0.25, 0.2282], ["O", "4c", 0.4513, 0.25, 0.8372], ["H", "8d", 0.1427, 0.0449, 0.2608]], "relaxed_in": "r²SCAN+rVV10", "starting_structure": "a measured one from the Crystallography Open Database"}, "ground_state": {"method": "r²SCAN+rVV10", "program": "dft", "energy_above_hull_meV_per_atom": 57, "magnetic_order": "none"}, "notes_on_the_results": {"notes": ["Without the coupling, neither edge is a threefold level that lies clear of the other bands, so no split-off energy is given.", "The remaining notes are on the crystal's structure and ground state.", "The crystal's relaxation moved far from the starting structure.", "Its volume ends 9% smaller and its cell's a ends 8% shorter than in the measured structure from which it began. The calculation leaves out thermal and zero-point expansion."]}, "run_times": {"this_property": ["r²SCAN single point (32 atoms, 24 k-points): 12 s on 4 vCPUs (AMD EPYC).", "r²SCAN single point (32 atoms, 108 k-points): 17 s on 16 vCPUs (AMD EPYC).", "r²SCAN single point with band energies, 3 runs (32 atoms, 24 k-points): from 10 s (bands at 25 k-points) to 14 s (bands at 36 k-points) on 16 vCPUs (AMD EPYC), summing to 38 s.", "r²SCAN+SOC single point with band energies (32 atoms, 24 k-points, with a search for the band edges over many further k-points): 31 s on 16 vCPUs (AMD EPYC).", "Together these used 24 vCPU-minutes."]}}